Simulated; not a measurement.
{"formula": "Y6SnP3S2", "space_group": "C2/m", "property": "optical response and colour of a metal", "method": {"name": "r²SCAN", "program": "dft", "known_error": "In our tests on 21 metals, its reflectance near 633 nm missed the measured one by 4 percentage points in the median, but by 19 to 28 in copper, TiN and AuAl₂, and in an earlier test by 38 in VN."}, "notes": ["The spectrum is that of independent particles, without local fields or spin–orbit coupling. The free electrons' damping isn't calculated, but taken as 0.1 eV. The transitions between bands are smeared by 0.1 eV, and their lifetimes, which would smooth peaks and dips, are left out.", "A reflectance is a flat surface's at normal incidence, and the colour is that of its mirror reflection in daylight. They and ε are means over polarisations. The film is free-standing and has that mean ε, and the sunlight is AM1.5G. The sphere is far smaller than the wavelength, and a value for a range is a mean over photon energy. The dip is the lowest clear local minimum from 390 to 750 nm, and its place is only rough.", "The lowest plasmon is taken as the first energy at which ε₁ rises through zero with an ε₂ under 2, or under 5 if that zero is sharp. The strongest peak of energy loss can lie far higher. Over 8 eV ε₁ often grazes zero, so the plasmon can be many eV wide, and another zero could have counted. Its energy hasn't been tested against measurement."], "structure": {"cell": {"a": 17.705, "b": 4.011, "c": 8.185, "beta": 103.45}, "sites": [["Y", "4i", 0.1654, 0, 0.5894], ["Y", "4i", 0.1726, 0, 0.0812], ["Y", "4i", 0.4996, 0, 0.2673], ["Sn", "2a", 0, 0, 0], ["P", "2c", 0, 0, 0.5], ["P", "4i", 0.3327, 0, 0.1696], ["S", "4i", 0.3297, 0, 0.6594]], "relaxed_in": "r²SCAN", "starting_structure": "a calculated one from the Alexandria database"}, "values": {"unscreened_plasma_energy_of_free_electrons_eV": 3.19, "least_unscreened_plasma_energy_over_polarisations_eV": 2.82, "polarisation_of_plasmon_and_onset": "in the direction in which the crystal conducts best", "lowest_plasmon_eV": 16.35, "interband_onset_eV": null, "reflectance_percent": {"450 nm": 32, "550 nm": 27, "633 nm": 27, "650 nm": 28}, "permittivity_at_633_nm": {"ε1": 4.3, "ε2": 6.0}, "dip_in_reflectance": {"wavelength_nm": 580, "reflectance_percent": 27}, "interband_ε2": {"0.5 eV": 18, "0.75 eV": 8.9, "1 eV": 7.4, "1.25 eV": 8.2, "1.5 eV": 8.2, "2 eV": 5.8, "3 eV": 8.7, "5 eV": 7.4}, "colour_CIELAB": {"L*": 59, "a*": 2, "b*": -7, "C*": 7}, "sunlight_absorbed_by_an_opaque_piece_percent": 63, "daylight_through_a_10_nm_film_percent": 54, "width_of_hyperbolic_range_eV": 0.0, "absorption_of_a_small_sphere_in_water_um2_per_um3": {"400 to 700 nm": 13, "700 to 1350 nm": 11}, "mean_interband_ε2_from_800_to_2500_nm": 9.3}, "ground_state": {"method": "r²SCAN", "program": "dft", "energy_above_hull_meV_per_atom": 55, "magnetic_order": "none"}, "notes_on_the_results": {"notes": ["The free electrons' plasma energy is 3.19 eV (3.5 along b, 3.2 at 40° from a and 2.8 at 27° from c). The plasmon is given for light polarised in the direction in which the crystal conducts best. That polarisation's ε₁ first rises through zero at 1.35 eV, but with an ε₂ of 7.8 that is too damped to count as a plasmon. The lowest zero that is sharp, or has little loss, is the plasmon at 16.35 eV.", "Up to 8 eV, the mean ε₂ of the transitions between bands has a local peak of 9.3 at 3.2 eV. For light polarised in the direction in which the crystal conducts best, the ε₂ of the transitions between bands is already over 1 at 0.3 eV, the lowest energy that is looked at, so no onset is given. A clear window, in which it stays under 1 just above the plasmon, is looked for only where the plasmon lies under 5 eV.", "At 633 nm, depending on the polarisation, the reflectance runs from 24 to 30%, a contrast of 6 points.", "Between 0.5 and 5 eV, a small sphere of it in water absorbs with its most prominent peak at 1.80 eV, where its cross-section for each volume is 14 μm² per μm³ and ε is 2.4 + 5.9i for the polarisation that absorbs most. By 5 eV that cross-section has risen further, to 42. The sphere's plasmon needs ε₁ near −3.5 and a small ε₂.", "From 6.59 eV to 7.29 eV, ε₁ is negative for one polarisation and positive for another, and that is the widest of several such stretches. But to count as hyperbolic it has to be larger in size than ε₂ in both, and no such range is 0.05 eV wide. Within that stretch it comes nearest at 7.08 eV, where ε is −1.0 + 6.6i along b and 0.49 + 6.3i at 32° from a."]}, "run_times": {"this_property": ["r²SCAN single point with independent-particle optics (12 atoms, 240 k-points, 120-point k-mesh for the optics, 164 bands, k·p interpolation between the k-points): 45 s on 16 vCPUs (Intel Xeon)."]}}